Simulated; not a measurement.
{"formula": "CsYTe3O8", "space_group": "R-3", "property": "relaxed structure and ground state", "method": {"name": "r²SCAN+D4", "program": "dft", "in_general": "The crystal is relaxed with density functional theory in a plane-wave PAW code, using r²SCAN+D4, with spin. That is r²SCAN, a meta-GGA functional, with the D4 correction for dispersion forces. DFT starts from a learned potential's guess (PET-MAD or PET-OMat) where that lies near the starting structure, and from the starting structure too where the guess goes far. A few collinear magnetic orders are tried wherever a moment survives, and the relaxation keeps the starting symmetry unless such an order lowers it. All this is at 0 K, for perfectly ordered crystals, without zero-point energy, spin–orbit coupling or a Hubbard U. D4 adds an attraction between pairs of atoms, whose strength goes by their elements, their numbers of neighbours and their estimated charges, and a term for triples. For many elements the pairs' strength can change abruptly with the number of neighbours, which put steps of up to 40 meV per atom in the energies of their measured crystals as we scaled the cells. Such steps turned up with Be, Na, Mg, K, Ca, Cr, Mn, Fe, Co, Ni, Rb, Sr, Tc, Ru, Pd, In, Sn, Cs, Ba, Eu, Re, Os, Tl and Pb, though seldom with some of them. Smaller ones, of up to about 7 meV per atom, also turned up with some of the other elements, most often Mo and W."}, "notes": ["The dispersion term of r²SCAN+D4 can change abruptly with an atom's number of neighbours. As we scaled measured crystals' cells, this put steps of up to 5 meV per atom in the energies of some with Cs. We didn't check this crystal or its elements' references for such a step. One could make its cell and energy wrong."], "structure": {"cell": {"a": 7.306, "c": 28.96}, "sites": [["Cs", "6c", 0, 0, 0.1423], ["Y", "3a", 0, 0, 0], ["Y", "3b", 0, 0, 0.5], ["Te", "18f", 0.0015, 0.5004, 0.9408], ["O", "6c", 0, 0, 0.2611], ["O", "6c", 0, 0, 0.3822], ["O", "18f", 0.0059, 0.2493, 0.9512], ["O", "18f", 0.0409, 0.5164, 0.1224]], "relaxed_in": "r²SCAN+D4", "starting_structure": "a measured one from the Crystallography Open Database", "before_relaxation": {"space_group": "R-3", "cell": {"a": 7.377, "c": 28.933}, "sites": [["Cs", "6c", 0, 0, 0.1426], ["Y", "3a", 0, 0, 0], ["Y", "3b", 0, 0, 0.5], ["Te", "18f", 0.0017, 0.4951, 0.94], ["O", "6c", 0, 0, 0.2593], ["O", "6c", 0, 0, 0.3819], ["O", "18f", 0.0063, 0.2477, 0.9513], ["O", "18f", 0.0424, 0.5274, 0.1228]]}}, "values": {"volume_Å3_per_atom": 17.16, "density_g_per_cm3": 5.45, "formation_energy_eV_per_atom": -1.859, "band_gap_eV": 3.83, "least_direct_gap_eV": 3.88, "magnetic_order": "none"}, "measured": ["Measured at 298 K: a = 7.377 Å and c = 28.933 Å (Kim et al., Inorganic Chemistry, 2014; COD 4341956). The relaxed volume is 1.8% smaller. In the measured cell, the relaxed fractional coordinates put every atom within 0.08 Å of its measured place."], "notes_on_the_results": {"notes": ["Relaxed CsYTe₃O₈: space group R-3, 26 atoms in the primitive cell, 17.16 Å³ per atom, 5.45 g/cm³", "Neighbours: Cs has 13 O at 3.09 to 3.74 Å. Y1 has 6 O at 2.29 Å [YO₆ octahedron, angles 86 to 94°]. Y2 has 6 O at 2.25 Å [YO₆ octahedron]. Te has 4 O (2 at 1.85 to 1.87 and 2 at 2.13 to 2.14 Å, the nearest two 100° apart). O1 has 3 Te at 2.13 Å and 1 Cs at 3.44 Å. O2 has 3 Te at 2.14 Å. O3 has 1 Te at 1.87 Å, 1 Y at 2.29 Å and 1 Cs at 3.25 Å. O4 has 1 Te at 1.85 Å, 1 Y at 2.25 Å and 3 Cs (1 at 3.09, 1 at 3.68 and 1 at 3.74 Å).", "Formation energy: −1.859 eV per atom, from bcc Cs (space group Im-3m), hcp Y (space group P6_3/mmc, ferromagnetic in r²SCAN+D4, unlike the real metal; the moments lower it by about 40 meV per atom), trigonal Te (space group P3_121) and O₂ molecules.", "Magnetism: no moments survive from a start with parallel spins.", "Band gap (r²SCAN+D4): 3.83 eV, indirect, from a point near k = (0, 0.38, 0.58) to a point near k = (0.35, 0.29, 0.51). The least direct gap is 3.88 eV, at a point near k = (0.49, −0.18, 0.15). Here k is in the reciprocal axes of the conventional cell."]}, "run_times": {"this_calculation": ["r²SCAN+D4 single point (26 atoms, 25 k-points, spin-polarised): 13 s on 4 vCPUs (AMD EPYC).", "r²SCAN+D4 single point (26 atoms, 81 k-points): 11 s on 16 vCPUs (Intel Xeon).", "r²SCAN+D4 relaxation (26 atoms, 25 k-points, 7 steps): 14 s on 16 vCPUs (AMD EPYC).", "r²SCAN+D4 single point with band energies, 3 runs (26 atoms, 25 k-points): from 8 s (bands at 52 k-points) to 9 s (bands at 30 k-points) on 16 vCPUs (AMD EPYC), summing to 26 s.", "Together these used 14 vCPU-minutes."]}}